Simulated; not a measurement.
{"formula": "RbAu4TlP2", "space_group": "I-4", "property": "spin–orbit splittings at the band edges", "method": {"name": "r²SCAN with spin–orbit coupling", "program": "dft", "known_error": "In our tests on 11 semiconductors with no atom heavier than tellurium, r²SCAN's split-off energies were typically 5% under the measured ones (in Carrier and Wei, arXiv:cond-mat/0403409), while its gaps are usually too narrow, and its spin splittings have had only one test against measurement (Sakano et al., arXiv:1205.3005)."}, "notes": ["The bands, and so the gap, were made self-consistent with spin–orbit coupling, with no atom moved.", "Coordinates of k are in the reciprocal axes of the conventional cell.", "The remaining notes are on the crystal's structure and ground state.", "Without spin–orbit coupling, a narrow gap in r²SCAN+rVV10 of a compound of Sb, Te, Hg or Tl can be too wide as well as too narrow.", "With spin–orbit coupling a gap in r²SCAN+rVV10 is usually too narrow, so it needn't be nearer the real one than the gap without."], "structure": {"cell": {"a": 5.598, "c": 14.554}, "sites": [["Rb", "2a", 0, 0, 0], ["Au", "8g", 0.073, 0.2442, 0.6283], ["Tl", "2c", 0, 0.5, 0.25], ["P", "2b", 0, 0, 0.5], ["P", "2d", 0, 0.5, 0.75]], "relaxed_in": "r²SCAN+rVV10", "starting_structure": "a calculated one from the Open Quantum Materials Database"}, "values": {"r²SCAN_gap_without_the_coupling_eV": 1.05, "r²SCAN_gap_with_the_coupling_eV": 0.77, "valence_top_at": "near k = (0.06, 0.06, 0)", "conduction_bottom_at": "near k = (0.21, 0.33, 1)", "valence_spin_splitting_meV": 58, "valence_spin_splitting_coefficient_α_eV_Å": 0.31, "conduction_spin_splitting_meV": 270}, "ground_state": {"method": "r²SCAN+rVV10", "program": "dft", "energy_above_hull_meV_per_atom": 107, "magnetic_order": "none"}, "notes_on_the_results": {"notes": ["Without the coupling, neither edge is a threefold level that lies clear of the other bands, so no split-off energy is given.", "Spins at the valence edge: the band's two branches lie 58 meV apart. The edge lies 0.088 Å⁻¹ from Γ, where time reversal makes them meet, and 8.4 meV higher than the band there. Near Γ they part by 2αk, with a linear coefficient α of 0.31 eV Å across [0 0 1] and next to nothing along it. The two branches carry next to no spin.", "Spins at the conduction edge: the band's two branches lie 274 meV apart. The edge is a valley away from the k-points at which time reversal makes them meet, so it has no linear coefficient."]}, "run_times": {"this_property": ["r²SCAN single point, 2 runs (8 atoms): 5 s (36 k-points) and 9 s (200 k-points) on 4 vCPUs (AMD EPYC).", "r²SCAN single point with band energies, 3 runs (8 atoms, 36 k-points): from 16 s (bands at 21 k-points) to 29 s (bands at 68 k-points) on 4 vCPUs (Intel Xeon), summing to 63 s.", "r²SCAN+SOC single point with band energies (8 atoms, 36 k-points, with a search for the band edges over many further k-points): 32 s on 16 vCPUs (Intel Xeon).", "Together these used 14 vCPU-minutes."]}}